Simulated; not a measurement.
{"formula": "FePO4·H2O", "space_group": "C2/c", "property": "refractive index and optical absorption", "method": {"name": "r²SCAN+U by independent particles, moved to HSE06's gap, without excitons, local fields, phonons or spin–orbit coupling", "program": "dft", "known_error": "We have no test on magnets, and in our tests on 54 other crystals with direct gaps over 1.2 eV, it missed the refractive index measured below the gap by 3% on average."}, "notes": ["In a magnet one shift for all transitions is crude, and those within an ion's own shell, which colour many such crystals, are missing.", "The onsets share the error of HSE06's gap. In our tests on 44 magnetic insulators of 3d metals, HSE06 missed the measured gap, mostly an edge of absorption, by 0.7 eV on average, and was usually too wide.", "The remaining notes are on the crystal's structure and ground state.", "In our tests on oxides, the gap in r²SCAN with a U missed measured ones by 0.5 eV on average, and was about as often too wide as too narrow.", "r²SCAN+U can choose the wrong magnetic order, or give one to a crystal that really has none."], "values": {"refractive_index_at_long_wavelengths": 1.78, "electronic_permittivity": 3.17, "refractive_index_at_589_nm": 1.83, "refractive_index_at_589_nm_by_polarisation": {"at 53° from c": 1.72, "along b": 1.82, "at 28° from a": 1.95}, "birefringence_at_long_wavelengths": 0.198, "birefringence_at_589_nm": 0.237, "abbe_number": 18, "onset_of_direct_absorption_at_1_per_μm_eV": 3.61, "onset_above_band_gap_eV": 0.18, "onset_of_direct_absorption_at_10_per_μm_eV": 3.95, "direct_absorption_at_589_nm_per_μm": 0, "efficiency_of_an_ideal_solar_cell_0.5_μm_thick_by_direct_absorption_percent": 0.9}, "structure": {"cell": {"a": 6.66, "b": 7.822, "c": 7.408, "beta": 114.51}, "sites": [["Fe", "4c", 0.25, 0.25, 0], ["H", "8f", 0.0928, 0.0395, 0.7034], ["P", "4e", 0, 0.42, 0.25], ["O", "4e", 0, 0.8857, 0.25], ["O", "8f", 0.0281, 0.3091, 0.0924], ["O", "8f", 0.2075, 0.4657, 0.8458]], "relaxed_in": "r²SCAN+U (U = 2.5 eV on Fe)", "starting_structure": "a calculated one from the Materials Project"}, "ground_state": {"method": "r²SCAN+U", "program": "dft", "energy_above_hull_meV_per_atom": 0, "magnetic_order": "antiferromagnetic"}, "notes_on_the_results": {"notes": ["Every transition is moved up by 1.10 eV, which makes the least direct gap 3.43 eV, as in HSE06. That is also its band gap.", "The transition across r²SCAN+U's least direct gap is forbidden or nearly so: its Kane energy 2|p|²/m is under 0.01 eV. The first transition at that point whose mean Kane energy is 1 eV or more lies 2.37 eV higher.", "Some polarisation reaches 1 per μm at 3.58 eV, and at 3.68 eV all of them do, a spread of 0.11 eV. The first polarisation lies at 21° from a and the last at 50° from a, 71° apart.", "Up to 10 eV, the mean ε₂, smoothed, has peaks of 3.0 at 4.3 eV, 2.4 at 5.9 eV, 0.79 at 8.2 eV and 0.83 at 8.9 eV."]}, "run_times": {"this_property": ["HSE06 single point with band energies (36 atoms, 24 k-points, bands at 4 k-points, spin-polarised): 60 s on 16 vCPUs (AMD EPYC).", "r²SCAN+U single point with independent-particle optics, 2 runs (36 atoms, 120 k-points, spin-polarised): 63 s (1 k-point for the optics, 67 empty bands) and 19 min (107 empty bands) on 16 vCPUs (AMD EPYC).", "Together these used 5.6 vCPU-hours."]}}